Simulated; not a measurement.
{"formula": "Dy2Cu(SO4)2(TeO3)2", "space_group": "P-1", "property": "magnetic ordering temperature, exchange couplings and magnons", "method": {"name": "r²SCAN+U (U = 3 eV on Cu) fit to collinear orders' energies, with a classical Monte Carlo", "program": "Our DFT code and UppASD 6.0.2", "known_error": "Our tests had too few crystals with such spins to give its error."}, "notes": ["The couplings are from the energies of collinear orders, with the relaxed crystal held. 14 runs were made, in cells of up to 42 atoms. The k-meshes have 18 to 27 points.", "The magnons are from linear spin-wave theory without anisotropy.", "Without a U, this fit gave KCuF₃ five times its measured temperature, so with spins on Cu its temperatures may be far too high.", "The Curie–Weiss temperature is much rougher than an ordering temperature, and can have the wrong sign where couplings compete.", "A coupling's neighbours are the number of such pairs that an atom of its first site has, on average.", "With the same couplings, quantum spins S would have mean-field and Curie–Weiss temperatures (S + 1)/S times as large as these classical ones.", "With a U the couplings and magnons may still be too strong. Classical spins order too low, which can hide that in the temperature.", "The values leave out spin–orbit coupling.", "The remaining notes are on the crystal's structure and ground state.", "Dy is calculated as trivalent, with its 4f electrons held in the core, so their moment and levels are left out. Its PAW file is pslibrary's, regenerated with an added f projector that was set by agreement with VASP.", "VASP's runs for spin–orbit coupling didn't start from the ground state's filling of the orbitals, and with a U they may have ended in others.", "In our tests on ten oxides and oxychlorides of divalent Cu, the gap in r²SCAN with a U missed measured ones by 0.4 eV on average, and was from 1.0 too narrow to 0.4 too wide.", "The ground state's values with spin–orbit coupling are our DFT code's without it, plus the changes that VASP finds in r²SCAN+U, since our DFT code can't add it with our PAW files that hold 4f electrons in the core.", "r²SCAN+U can choose the wrong magnetic order, or give one to a crystal that really has none."], "caution": "Some of these results are doubtful; see the notes after them.", "values": {"neel_temperature_without_4f_moments_K": null, "mean_field_temperature_without_4f_moments_K": 6.8, "curie_weiss_temperature_without_4f_moments_K": -6.8, "model_keeps_the_order": true, "magnon_bandwidth_meV": 3.5, "fastest_magnon_speed_km_per_s": 2.7, "slowest_magnon_speed_km_per_s": 0.1, "mean_spins_with_what_they_induce_μB": {"Cu": 1.0}, "chief_couplings": [{"pair": "Cu–Cu", "distance_Å": 5.17, "neighbours": 2, "spins": "opposed", "J_meV": -0.87}, {"pair": "Cu–Cu", "distance_Å": 7.83, "neighbours": 2, "spins": "opposed", "J_meV": 0.0}, {"pair": "Cu–Cu", "distance_Å": 8.11, "neighbours": 2, "spins": "opposed", "J_meV": 0.0}, {"pair": "Cu–Cu", "distance_Å": 8.28, "neighbours": 2, "spins": "parallel", "J_meV": 0.0}, {"pair": "Cu–Cu", "distance_Å": 8.33, "neighbours": 2, "spins": "parallel", "J_meV": 0.0}, {"pair": "Cu–Cu", "distance_Å": 8.88, "neighbours": 2, "spins": "opposed", "J_meV": 0.0}, {"pair": "Cu–Cu", "distance_Å": 9.02, "neighbours": 2, "spins": "parallel", "J_meV": 0.0}]}, "structure": {"cell": {"a": 5.166, "b": 7.83, "c": 8.11, "alpha": 62.54, "beta": 74.03, "gamma": 85.27}, "sites": [["Dy", "2i", 0.0673, 0.2503, 0.5204], ["Cu", "1a", 0, 0, 0], ["Te", "2i", 0.4915, 0.7274, 0.1539], ["S", "2i", 0.2556, 0.7468, 0.7504], ["O", "2i", 0.1403, 0.7459, 0.9366], ["O", "2i", 0.1452, 0.5843, 0.74], ["O", "2i", 0.1767, 0.9214, 0.5927], ["O", "2i", 0.2517, 0.9274, 0.1579], ["O", "2i", 0.2531, 0.5593, 0.3893], ["O", "2i", 0.2724, 0.1873, 0.7549], ["O", "2i", 0.4488, 0.2606, 0.2865]], "relaxed_in": "r²SCAN+U (U = 3 eV on Cu)", "starting_structure": "a measured one from the Crystallography Open Database"}, "ground_state": {"method": "r²SCAN+U", "program": "our DFT code", "energy_above_hull_meV_per_atom": 0, "magnetic_order_without_4f_moments": "antiferromagnetic"}, "notes_on_the_results": {"notes": ["They are fitted to E = −Σ J e·e over pairs of unit vectors, so a positive J favours parallel spins. There are 7 couplings, out to 9.0 Å, which take in those of longer bonds. They have as many terms as there are energies, so nothing tests the fit. The 4f spins of Dy are left out, since those electrons are held in the core. So these results are for the other spins alone. In the real crystal the 4f spins couple to those, which can change the order, its temperature and its magnons, most where the other spins' own couplings are weak.", "All of one atom's couplings add up to: Cu +1.76 meV. In such a sum each counts as positive where it favours this order. In the model, parallel spins lie 1.8 meV per spin above this order, with the structure held.", "In the model this order is stable against every small turn, so no spiral, canting or other order lies lower.", "In a classical Monte Carlo (UppASD) it orders at 0.77 K, against 6.8 K in mean field. Its couplings of over a twentieth of the strongest join the spins only into chains. The Monte Carlo's figure then rests on what little holds the order together, and on the shape of the sample that was simulated, so it isn't given as a value. Whether and where the real crystal orders would also depend on quantum fluctuations and on the anisotropy, which is left out."]}, "run_times": {"this_property": ["Our DFT code, r²SCAN+U single point, 14 runs (42 atoms, spin-polarised): from 19 s (20 k-points) to 35 s (24 k-points) on 16 vCPUs (AMD EPYC), summing to 5.9 min.", "UppASD, classical Heisenberg Monte Carlo temperature scan with the model's ground state and spin waves (2 spins and 14 couplings per cell, supercells of some thousands of spins): 24 s on 16 vCPUs (AMD EPYC).", "Together these used 1.7 vCPU-hours."]}}